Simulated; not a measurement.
{"formula": "SrCaMn2O6", "space_group": "Cmmm", "property": "altermagnetism and spin splitting", "method": {"name": "r²SCAN+U (U = 1.7 eV on Mn)", "program": "dft", "known_error": "Its classing of a given order agreed with a second analysis for all 137 antiferromagnets in our tests, so it is as sure as the calculated order and structure."}, "notes": ["The remaining notes are on the crystal's structure and ground state.", "In our tests on oxides, the gap in r²SCAN with a U missed measured ones by 0.5 eV on average, and was about as often too wide as too narrow.", "r²SCAN+U can choose the wrong magnetic order, or give one to a crystal that really has none."], "caution": "The crystal's structure or ground state is in some doubt; see the notes after the results.", "structure": {"cell": {"a": 7.449, "b": 7.539, "c": 3.798}, "sites": [["Sr", "2a", 0, 0, 0], ["Ca", "2b", 0.5, 0, 0], ["Mn", "4f", 0.25, 0.25, 0.5], ["O", "4e", 0.25, 0.25, 0], ["O", "4h", 0.2869, 0, 0.5], ["O", "4j", 0, 0.2213, 0.5]], "relaxed_in": "r²SCAN+U (U = 1.7 eV on Mn)", "starting_structure": "a calculated one from the Materials Project"}, "values": {"is_altermagnet": false, "largest_spin_moment_within_a_sphere_μB": 2.49, "best_other_order_less_best_altermagnet_meV_per_magnetic_atom": -17}, "ground_state": {"method": "r²SCAN+U", "program": "dft", "energy_above_hull_meV_per_atom": 50, "magnetic_order": "antiferromagnetic"}, "notes_on_the_results": {"notes": ["In the calculated order, spins are opposed in all of the Mn–Mn pairs at 3.72 Å and in all at 3.77 Å. The real crystal's pattern can be another.", "It isn't an altermagnet, since a translation takes one spin's atoms to the other's, which makes the two spins' bands the same at every k-point. Of the orders that were searched, the best altermagnet lies 17 meV per Mn higher. That compares the best order of each sort on the structure and k-points of the search's rougher runs, and so leaves out what each gains by relaxing.", "The remaining notes are on the crystal's structure and ground state.", "Another structure of this formula, one from the Materials Project in space group Pmc2_1, lies 9 meV per atom below the crystal."]}}